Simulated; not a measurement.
{"subject": "Diffusion of one Cu adatom on Au(111) under 3% of biaxial compression", "series": ["Adatoms on Au(111) under 3% of biaxial compression, in which the adatom changes", "Cu adatoms on Au(111), under strain, in which the biaxial strain changes"], "substrate": "The cell has Au₆₄ and one adatom, in 11.25 × 11.25 Å at 60°, and is 22.6 Å high. It was cut from the fcc crystal (a = 4.101 Å in r²SCAN+rVV10), with close-packed rows along x, and its lowest 32 atoms are held. The clean slab was relaxed in each semilocal method, also from one random shake, which found nothing lower by over 0.02 eV. No other reconstruction was tried, whatever the real face does.", "method": {"r²SCAN+rVV10": "Plane-wave PAW in the DFT code, with a cutoff of 450 eV (the middle of a smooth one), 3 × 3 k-points centred on Γ, Gaussian smearing of 0.15 eV extrapolated to zero, and a dipole correction. Sites and saddles were run without spin, unless a test of each found a lower magnetic state. Each site and saddle is converged to 0.03 eV/Å on DFT's own forces, and each saddle's DFT curvature along its path is negative or nearly zero, unless a doubt says otherwise. Forces had an SCF tolerance of 1e-6 eV an atom, which is looser than the default. Each energy had the default, and the program's search for lower electronic states.", "PBEsol": "Converged in the same way at its own lattice constant (-0.4%), with a cutoff of 420 eV. Its points began at r²SCAN+rVV10's, and it had no search of its own for other sites or paths.", "RPBE": "Converged in the same way at its own lattice constant (+2.4%), with a cutoff of 420 eV. Its points began at r²SCAN+rVV10's, and it had no search of its own for other sites or paths.", "search": "The learned potential PET-MAD-S v1.6.0, corrected to this case's 9 r²SCAN+rVV10 points, proposed the structures. From 6 unlike places it found 2 sites and traced 1 path between sites, and 4 exchanges with one surface atom, of which DFT followed the lowest if it came within about 0.6 eV of the hops. Every energy here is DFT's, but which sites a saddle joins, and the stability of each point in other directions, rest on that corrected potential. An exchange that DFT didn't follow can still end far below the adatom's lowest site.", "left_out": "The energies have no zero-point or thermal part, and no spin–orbit coupling. The cell is neutral, and the surface has no defects but those named."}, "known_errors": ["No measurement on a strained, capped, alloyed or partly covered metal was compared. Against 87 measured barriers on flat faces, mostly of metals, r²SCAN+rVV10's median error is 26% (0.08 eV), more often too high than too low, which misses our mark of 20%. Between cases that share an adatom or a substrate and differ by over 0.1 eV, it has the right order in 169 of 186 pairs, with a mean error of 47% of the mean difference. The measurements have errors too, and those of different laboratories sometimes differ severalfold. On the 67 that all three have, the median errors are 25% in r²SCAN+rVV10, 26% in PBEsol and 19% in RPBE.", "Against 26 measured adsorption energies of metal atoms, nearly all on metals, r²SCAN+rVV10's median error is 26% (0.53 eV; always guessing the measured median gives 15%), and it binds too strongly in 21. That misses our mark of 10%.", "A harder search from other starts, begun on another potential, was made for 24 random cases of this sort. It changed none of 31 barriers by over 0.03 eV, and 2 more had a value in only one of the searches. Rearranged structures are only met by chance, and it met one over 0.1 eV below the usual search's lowest in 1 of those cases. In one its lowest site was 1.6 eV (20%) higher.", "In 15 random cases on flat metals, two more layers with a finer k-mesh and more vacuum changed barriers by a mean of 0.01 eV (2% of their mean size) and at most 0.03 eV, and adsorption energies by a mean of 0.04 eV (1% or less of their mean size) and at most 0.14 eV. In 1 case the larger cell gave no barrier. In one more the two cells' lowest sites were unlike structures, 2.8 eV apart.", "In 11 random cases on flat metals, a wider cell changed barriers by a mean of 0.01 eV (3% of their mean size) and at most 0.07 eV, and adsorption energies by a mean of 0.04 eV (1% of their mean size) and at most 0.11 eV. In one more the two cells' lowest sites were unlike structures, 1.1 eV apart."], "meanings": "An adsorption energy is from the clean slab and the free atom, and is negative where the atom binds. A barrier for hopping is the highest saddle on the lowest route that was found from the adatom's lowest site to a copy of it, less that site's energy. A structure counts as rearranged, and not as a site, if an atom of the slab has left its place, or if the adatom lies over 2 Å below where it would touch the slab from above (by covalent radii).", "energies_eV": {"barrier for hopping, in the easiest direction": {"r²SCAN+rVV10": 0.059, "PBEsol": 0.093, "RPBE": 0.039}, "adsorption energy": {"r²SCAN+rVV10": -3.03, "PBEsol": -2.921, "RPBE": -2.17}}, "agreement_between_methods": ["The barrier for hopping spans 0.054 eV among these 3 methods, or 85% of their mean size.", "The adsorption energy spans 0.860 eV among these 3 methods, or 32% of their mean size.", "They agree on the sign of each energy that more than one of them gives."], "rates_per_second": {"about": "At 25, 100, 250 and 400 °C, for crossing one copy of that saddle from the site that its barrier counts from, by transition-state theory with no tunnelling or recrossing. Every method takes r²SCAN+rVV10's prefactors, which treat the adatom alone, on a held slab, as a quantum harmonic oscillator. The prefactors haven't been checked against measurements, and an error of 0.1 eV in a barrier changes a rate 49-fold at 25 °C and 5.6-fold at 400 °C.", "hopping, in the easiest direction": {"prefactor": "2.5e12, 2.5e12, 2.5e12, 2.5e12 (from vibrations of 3.2, 3.2 and 5.8 THz at the site, and 4.0 and 5.8 THz across the saddle)", "note": "The barrier is under 3 kT from 25 °C in r²SCAN+rVV10 and RPBE, and from 100 °C in PBEsol. The motion is then no longer by separate hops, and the rate is only a scale.", "r²SCAN+rVV10": "2.5e11, 3.9e11, 6.7e11, 8.9e11", "PBEsol": "6.6e10, 1.4e11, 3.1e11, 5.0e11", "RPBE": "5.4e11, 7.3e11, 1.0e12, 1.3e12", "fastest_over_slowest": "8.2, 5.4, 3.3, 2.5"}}, "routes_in_r²SCAN+rVV10": {"barrier for hopping, in the easiest direction": "Routes of this height span the whole plane. On the corrected potential one of them has 2 moves, of 1.6 and 1.6 Å, and advances by (2.8, 0.0) Å."}, "sites_and_saddles_in_r²SCAN+rVV10": {"lowest site": {"place": "an fcc hollow (above no atom of the second layer)", "nearest_neighbours_A": "3 Au at 2.50", "height_over_the_clean_slab's_outermost_atom_A": 1.85, "most_displaced_atom_of_the_slab": "Au, by 0.05 Å", "adatom's_Bader_charge_e": 0.34, "adatom's_Hirshfeld_moment_muB": 0.0, "change_in_the_work_function_eV": -0.46, "atoms_around_the_adatom_A": "Cu 0.00 0.00 0.00; Au 0.00 1.67 -1.86; Au -1.45 -0.84 -1.86; Au 1.45 -0.84 -1.86; Au -2.82 1.63 -1.83; Au 2.82 1.63 -1.83; Au 0.00 -3.26 -1.83"}, "saddle of the hop": {"energy_over_the_lowest_site_eV": 0.059, "place": "a bridge", "nearest_neighbours_A": "2 Au at 2.45, 1 Au at 2.77, 1 Au at 2.89", "height_over_the_clean_slab's_outermost_atom_A": 1.8, "most_displaced_atom_of_the_slab": "Au, by 0.26 Å", "adatom's_Bader_charge_e": 0.34, "adatom's_Hirshfeld_moment_muB": 0.0, "change_in_the_work_function_eV": -0.41, "adatom's_rough_share_of_the_motion_along_the_path": 0.89, "atoms_around_the_adatom_A": "Cu 0.00 0.00 0.00; Au -0.69 -1.34 -1.94; Au 0.82 1.27 -1.94; Au -1.99 1.15 -1.55; Au 2.11 -1.22 -1.56; Au -3.49 -1.26 -1.78; Au -0.65 3.65 -1.78"}, "other site 1": {"energy_over_the_lowest_site_eV": 0.012, "place": "an hcp hollow (above an atom of the second layer)", "nearest_neighbours_A": "1 Au at 2.50, 2 Au at 2.51", "height_over_the_clean_slab's_outermost_atom_A": 1.87, "most_displaced_atom_of_the_slab": "Au, by 0.05 Å", "adatom's_Bader_charge_e": 0.34, "adatom's_Hirshfeld_moment_muB": 0.0, "change_in_the_work_function_eV": -0.46, "atoms_around_the_adatom_A": "Cu 0.00 0.00 0.00; Au -1.44 0.83 -1.87; Au 1.45 0.83 -1.87; Au 0.00 -1.67 -1.87; Au 0.00 3.26 -1.83; Au -2.82 -1.63 -1.83; Au 2.83 -1.63 -1.83"}}, "clean_surface": {"work_function_eV": {"r²SCAN+rVV10": 5.29, "PBEsol": 5.27, "RPBE": 5.06}, "top_layer's_d_band_centre_from_the_Fermi_level_eV": {"r²SCAN+rVV10": {"Au": -3.7}}}, "free_atom": {"moment_muB": {"r²SCAN+rVV10": 1.0, "PBEsol": 1.0, "RPBE": 1.0}}, "run_times": ["r²SCAN+rVV10 relaxation of a bulk metal in the DFT code (1 atoms): 8 s on 8 vCPUs (AMD EPYC).", "r²SCAN+rVV10 relaxation of a clean slab (64 atoms): 347 s on 16 vCPUs (AMD EPYC).", "search for sites and paths on the learned potential PET-MAD-S v1.6.0 (65 atoms): 173 s on 8 vCPUs (AMD EPYC).", "r²SCAN+rVV10 single points that steer the search in the DFT code, 2 runs (65 atoms): 90 to 161 s each on 16 vCPUs (AMD EPYC, Intel Xeon).", "search for sites and paths on the learned potential PET-MAD-S v1.6.0, corrected to the DFT points so far, 2 runs (65 atoms): 201 to 276 s each on 8 vCPUs (AMD EPYC, Intel Xeon).", "r²SCAN+rVV10 points that settle a minimum, and its search for lower states, in the DFT code, 2 runs (65 atoms): 464 to 862 s each on 16 vCPUs (AMD EPYC, Intel Xeon).", "r²SCAN+rVV10 points that settle a saddle, and its search for lower states, in the DFT code (65 atoms): 769 s on 16 vCPUs (Intel Xeon).", "r²SCAN+rVV10 single point of a clean slab, with the search for lower states, in the DFT code (64 atoms): 817 s on 16 vCPUs (AMD EPYC 9755).", "r²SCAN+rVV10 states of a free atom in the DFT code (1 atoms): 31 s on 8 vCPUs (AMD EPYC).", "r²SCAN+rVV10 single points for the adatom's vibrations in the DFT code, 2 runs (65 atoms): 309 to 337 s each on 16 vCPUs (AMD EPYC).", "PBEsol relaxation of a bulk metal in the DFT code (1 atoms): 7 s on 8 vCPUs (AMD EPYC).", "PBEsol relaxation of a clean slab, 2 runs (64 atoms): 80 to 748 s each on 16 vCPUs (Intel Xeon).", "PBEsol single point of a clean slab, with the search for lower states, in the DFT code (64 atoms): 280 s on 16 vCPUs (AMD EPYC).", "PBEsol states of a free atom in the DFT code (1 atoms): 11 s on 8 vCPUs (AMD EPYC).", "PBEsol points that settle a minimum, and its search for lower states, in the DFT code, 2 runs (65 atoms): 254 to 308 s each on 16 vCPUs (AMD EPYC, Intel Xeon).", "PBEsol points that settle a saddle, and its search for lower states, in the DFT code (65 atoms): 336 s on 16 vCPUs (AMD EPYC).", "RPBE relaxation of a bulk metal in the DFT code (1 atoms): 7 s on 8 vCPUs (AMD EPYC).", "RPBE relaxation of a clean slab, 2 runs (64 atoms): 30 to 313 s each on 16 vCPUs (Intel Xeon).", "RPBE single point of a clean slab, with the search for lower states, in the DFT code (64 atoms): 246 s on 16 vCPUs (Intel Xeon).", "RPBE states of a free atom in the DFT code (1 atoms): 11 s on 8 vCPUs (AMD EPYC).", "RPBE points that settle a minimum, and its search for lower states, in the DFT code, 2 runs (65 atoms): 334 to 454 s each on 16 vCPUs (AMD EPYC, Intel Xeon).", "RPBE points that settle a saddle, and its search for lower states, in the DFT code (65 atoms): 337 s on 16 vCPUs (AMD EPYC)."]}